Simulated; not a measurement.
{"material": "amorphous Al₆₉La₃₁ oxide", "family": "amorphous high-κ oxides", "design": {"base": "Al", "second": "La", "second_percent": 31, "third": null, "third_percent": 0, "fourth": null, "fourth_percent": 0, "nitrogen": 0}, "nominal_atomic_percent": {"Al": 27.6, "La": 12.4, "O": 60.0}, "method": "One cell of this glass, which learned potentials quenched from the melt and DFT then relaxed. One cell's values scatter about the glass's. Springs kept the hot anions from pairing. So fast a quench leaves more disorder than a real glass has, and the composition may really crystallise or unmix. VASP then calculated the cells in r²SCAN+rVV10 at one k-point, without spin. A cell counts as relaxed if no force is over 0.15 eV/Å. A learned potential proposes how the ions follow a strain or a field, and directions in which it slides are pinned. That can leave one cell's modulus a fifth too high. The moduli are Voigt's averages, an upper bound. Neighbours are counted within 1.32 times the cation's usual distance to its three nearest anions, and their means are over the cations. The mean bond length averages each kind of bond's median. The formation energy is from the elements' crystals and molecules, whose runs had their own cutoff and k-meshes, with no correction. The electrons' responses are plain r²SCAN's. The spectrum is of independent electrons on a finer mesh, with the empty bands raised by HSE06's shift. Tauc's line is fitted where α is 30,000 to 200,000 per cm, and no gap is given where it ends well below the cells' lowest transitions. The index is at 633 nm, from ε∞ in a finite field, with that spectrum's dispersion.", "check_against_measurements": {"summary": "Against measurements on dense films and bulk glasses of oxides and oxynitrides, this method's mean error, and its root-mean-square error in a change, were: density 1% low and 5% (45 cases); Young's modulus 18% low and 21% (29 cases); index 1% high and 3% (34 cases); dielectric constant κ 3% low and 37% (76 cases); Tauc gap 13% low and 23% (31 cases, and 1 with no value). Over amorphous materials of all sorts, they were 1% high and 2% for 50 bond lengths, and 1% high and 13% for 53 coordination numbers. No formation energy or thermal conductivity was compared.", "properties": {"density": {"bar": "met", "least_change_taken_as_resolved": "12%"}, "Young's modulus": {"bar": "missed, with an error in a change of 21% (23% among films), against a bar of 11% and 64% for predicting no change", "least_change_taken_as_resolved": "26%"}, "refractive index": {"bar": "missed, with an error in a change of 4.1% among films, against a bar of 3.5% and 19% for predicting no change", "least_change_taken_as_resolved": "7%"}, "dielectric constant κ": {"bar": "missed, with an error in a change of 37% (45% among films), against a bar of 15% and 90% for predicting no change", "least_change_taken_as_resolved": "57%"}, "Tauc gap": {"bar": "missed, with an error in a change of 23%, against a bar of 9% and 39% for predicting no change", "least_change_taken_as_resolved": "26%"}, "mean bond length": {"bar": "missed, with an error in a change of 2.7% among films, against a bar of 2% and 22% for predicting no change", "least_change_taken_as_resolved": "4%"}, "mean coordination number": {"bar": "missed, with an error in a change of 13% (15% among films), against a bar of 10% and 69% for predicting no change", "least_change_taken_as_resolved": "17%"}}}, "atoms_in_the_cell": {"Al": 28, "La": 12, "O": 60}, "density_g_per_cm3": 4.216, "youngs_modulus_gpa": 112.562, "mean_coordination": 5.125, "mean_bond_length_angstrom": 2.075, "formation_energy_ev_per_atom": -3.408, "bulk_modulus_gpa": 98.866, "shear_modulus_gpa": 42.954, "failures": [], "structure_from_the_learned_potential": {"cubic_cell_side_angstrom": 11.012, "positions_angstrom": {"Al": [[3.395, 6.391, 4.418], [5.81, 1.461, 9.348], [10.151, 4.089, 10.768], [2.124, 8.903, 9.281], [5.089, 0.448, 1.562], [8.751, 5.137, 5.777], [3.267, 0.238, 7.495], [1.781, 1.741, 4.934], [9.307, 5.177, 2.677], [4.88, 2.234, 4.052], [4.85, 5.868, 1.883], [4.348, 4.864, 10.614], [4.892, 8.481, 6.033], [9.883, 8.499, 2.787], [6.451, 6.882, 3.631], [8.512, 0.028, 7.524], [5.726, 4.823, 5.477], [0.478, 4.642, 4.263], [5.9, 0.208, 6.669], [9.252, 5.913, 8.701], [1.553, 4.181, 9.498], [7.878, 10.563, 1.631], [6.433, 4.492, 8.643], [0.614, 9.93, 0.72], [10.687, 10.338, 5.182], [10.096, 8.853, 9.211], [5.024, 7.277, 8.792], [9.482, 0.802, 10.377]], "La": [[1.257, 6.46, 1.554], [2.627, 1.322, 10.547], [3.544, 3.584, 7.291], [1.425, 7.105, 6.771], [10.628, 2.572, 7.377], [2.418, 9.564, 3.794], [7.836, 1.891, 4.682], [10.687, 1.96, 2.454], [8.033, 8.222, 6.15], [4.358, 8.674, 0.772], [7.772, 7.028, 0.439], [7.318, 2.947, 1.096]], "O": [[4.01, 5.301, 5.816], [10.036, 4.373, 9.032], [5.58, 4.619, 0.872], [7.957, 0.59, 0.183], [5.65, 1.749, 2.54], [3.363, 7.875, 5.459], [1.213, 2.49, 9.099], [5.8, 7.345, 1.933], [5.923, 4.007, 7.06], [6.791, 0.567, 8.185], [0.975, 9.22, 5.624], [3.213, 3.687, 10.072], [9.586, 9.119, 4.416], [8.944, 9.397, 8.029], [3.313, 7.791, 8.675], [1.689, 5.858, 4.528], [9.894, 5.356, 4.491], [5.804, 7.89, 10.221], [3.569, 6.076, 0.654], [2.245, 1.292, 6.552], [5.029, 1.017, 10.883], [9.774, 0.5, 6.168], [8.739, 3.386, 2.955], [8.682, 0.657, 2.787], [6.002, 3.543, 4.338], [9.609, 7.273, 9.793], [3.032, 7.484, 2.863], [4.436, 10.158, 6.628], [0.764, 0.464, 4.199], [4.936, 5.473, 9.069], [0.478, 9.132, 2.288], [1.757, 4.99, 7.959], [7.768, 6.126, 2.776], [6.181, 10.128, 1.67], [9.39, 1.077, 8.677], [7.588, 5.672, 9.087], [3.161, 2.236, 4.048], [0.768, 4.778, 10.923], [7.162, 5.908, 5.338], [8.75, 3.46, 6.221], [6.426, 3.072, 9.675], [7.404, 10.515, 6.096], [8.96, 4.873, 0.769], [5.813, 7.78, 7.321], [5.519, 1.298, 5.398], [1.851, 8.851, 0.009], [4.935, 5.785, 3.637], [9.458, 6.284, 6.988], [0.64, 8.491, 8.482], [6.036, 8.267, 4.678], [10.155, 6.831, 2.291], [3.539, 10.701, 1.863], [0.247, 4.355, 2.547], [2.56, 10.553, 8.92], [0.674, 3.105, 5.089], [10.347, 10.142, 10.466], [0.928, 0.616, 0.949], [9.89, 2.381, 0.156], [8.694, 9.017, 1.609], [4.355, 1.435, 8.254]]}}, "structure_relaxed_by_dft": {"cubic_cell_side_angstrom": 11.003, "positions_angstrom": {"Al": [[3.402, 6.388, 4.412], [5.805, 1.435, 9.354], [10.158, 4.082, 10.771], [2.123, 8.896, 9.273], [5.071, 0.444, 1.562], [8.755, 5.144, 5.772], [3.245, 0.233, 7.474], [1.783, 1.756, 4.921], [9.313, 5.177, 2.681], [4.872, 2.244, 4.033], [4.844, 5.856, 1.884], [4.359, 4.84, 10.599], [4.885, 8.487, 6.026], [9.871, 8.486, 2.79], [6.454, 6.883, 3.622], [8.492, 0.025, 7.525], [5.737, 4.829, 5.463], [0.482, 4.643, 4.249], [5.861, 0.24, 6.695], [9.256, 5.912, 8.703], [1.552, 4.177, 9.475], [7.86, 10.553, 1.63], [6.442, 4.478, 8.636], [0.612, 9.929, 0.729], [10.679, 10.332, 5.183], [10.091, 8.842, 9.205], [5.037, 7.267, 8.786], [9.473, 0.8, 10.372]], "La": [[1.26, 6.466, 1.532], [2.596, 1.318, 10.539], [3.569, 3.591, 7.28], [1.411, 7.097, 6.752], [10.616, 2.557, 7.375], [2.423, 9.558, 3.777], [7.81, 1.876, 4.701], [10.658, 1.961, 2.479], [8.013, 8.228, 6.144], [4.37, 8.669, 0.758], [7.771, 7.019, 0.45], [7.335, 2.944, 1.106]], "O": [[4.021, 5.302, 5.811], [10.043, 4.37, 9.032], [5.589, 4.61, 0.874], [7.937, 0.577, 0.173], [5.649, 1.751, 2.525], [3.364, 7.863, 5.453], [1.18, 2.483, 9.121], [5.799, 7.331, 1.928], [5.937, 4.01, 7.047], [6.797, 0.547, 8.205], [0.978, 9.222, 5.632], [3.217, 3.674, 10.029], [9.579, 9.107, 4.421], [8.945, 9.384, 8.013], [3.333, 7.792, 8.703], [1.7, 5.848, 4.504], [9.902, 5.367, 4.491], [5.826, 7.883, 10.212], [3.569, 6.051, 0.646], [2.246, 1.324, 6.544], [4.991, 0.961, 10.86], [9.754, 0.496, 6.163], [8.729, 3.397, 2.977], [8.655, 0.672, 2.778], [6.002, 3.537, 4.337], [9.615, 7.265, 9.803], [3.05, 7.47, 2.849], [4.414, 10.149, 6.614], [0.762, 0.469, 4.205], [4.947, 5.467, 9.059], [0.469, 9.124, 2.289], [1.746, 4.968, 7.918], [7.78, 6.136, 2.781], [6.166, 10.117, 1.674], [9.374, 1.078, 8.673], [7.594, 5.659, 9.089], [3.15, 2.261, 4.01], [0.785, 4.776, 10.912], [7.17, 5.916, 5.333], [8.75, 3.465, 6.215], [6.393, 3.059, 9.673], [7.369, 10.53, 6.1], [8.958, 4.866, 0.776], [5.809, 7.777, 7.308], [5.479, 1.293, 5.384], [1.858, 8.867, 0.015], [4.945, 5.782, 3.642], [9.463, 6.291, 6.987], [0.642, 8.46, 8.484], [6.027, 8.266, 4.671], [10.157, 6.825, 2.288], [3.524, 10.691, 1.879], [0.228, 4.351, 2.533], [2.528, 10.554, 8.9], [0.662, 3.104, 5.072], [10.337, 10.133, 10.461], [0.909, 0.627, 0.963], [9.862, 2.379, 0.174], [8.684, 9.011, 1.614], [4.389, 1.396, 8.204]]}}, "run_times": ["melt and quench on the learned potential PET-MAD-S 1.6 (with VASP's single points, to correct its pressure), 6 runs (100 atoms): 3,634 to 6,560 s each on 4 vCPUs (AMD EPYC, Intel Xeon).", "r²SCAN+rVV10 relaxation in VASP, 6 runs (100 atoms): 495 to 1,492 s each on 16 vCPUs (AMD EPYC).", "r²SCAN response to a field in VASP, 4 runs (100 atoms): 1,449 to 2,441 s each on 16 vCPUs (AMD EPYC).", "r²SCAN+rVV10 force constants in VASP, 4 runs (100 atoms): 906 to 1,030 s each on 16 vCPUs (AMD EPYC).", "r²SCAN+rVV10 elastic constants in VASP, 6 runs (100 atoms): 1,264 to 2,963 s each on 16 vCPUs (AMD EPYC, Intel Xeon).", "HSE06 levels in VASP, 4 runs (100 atoms): 144 to 316 s each on 16 vCPUs (AMD EPYC, Intel Xeon).", "r²SCAN optical spectrum in VASP, 4 runs (100 atoms): 714 to 884 s each on 16 vCPUs (AMD EPYC, Intel Xeon)."]}